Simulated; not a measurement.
{"formula": "MnFeF4", "space_group": "P2_1/c", "property": "orbital make-up of the electronic states", "method": {"name": "r²SCAN+U (U = 1.7 eV on Mn and 2.5 eV on Fe), with Löwdin's projections of the states", "program": "our DFT code", "known_error": "In our tests on eleven compounds of Cr to Ni, VASP's U, which acts on other orbitals than our DFT code's, gave the d states 1 to 9 points more of the valence edge, in one made the lowest empty state another band's, and moved the d states' centre up by up to 0.4 eV and the anion's p down by up to 0.6 in the five where those were compared, while another choice of orbitals often changes a share by 10 to 60% of itself."}, "notes": ["Our DFT code projects the states on free atoms' orbitals, made orthogonal by Löwdin's method, and our own script averages over energy, so counts and shares are approximate.", "A shell's centre is the mean energy of the middle 80% of its filled states, over all its element's atoms, and its marks are the means around their 10% and 90% points. Its count includes its share of the bonds, so a formally empty shell has one too.", "What a shell has below the lowest energy that is counted, as in the 2s bands of N, O and F, is left out, so its count can be short.", "Energies are from the valence-band top, and states are counted down to −12 eV. A shell may have gaps between its marks, so its centre is a mean and needn't be a level. Weight in a distant band can pull a mark far out, and the centre too.", "The U lowers the filled states of the shell that it acts on and raises the empty ones, so these figures depend on its size.", "The shares of the highest filled and the lowest empty state are means over any states that are degenerate with them. Those within 0.3 eV can differ, since a flatter band nearby can outweigh that state.", "The remaining notes are on the crystal's structure and ground state.", "In our tests on five chlorides and bromides, the gap in r²SCAN with a U was up to 1.5 eV too narrow. We have tested no fluoride, whose gap may be several eV too narrow.", "r²SCAN+U can choose the wrong magnetic order, or give one to a crystal that really has none."], "caution": "Some of these results are doubtful; see the notes after them.", "values": {"filled_shells": {"Mn 3d": {"electrons_per_atom": 5.1, "centre_eV": -2.51, "lower_mark_eV": -6.0, "upper_mark_eV": -1.0}, "Fe 3d": {"electrons_per_atom": 6.1, "centre_eV": -3.26, "lower_mark_eV": -6.5, "upper_mark_eV": -0.3}, "F 2p": {"electrons_per_atom": 5.7, "centre_eV": -5.36, "lower_mark_eV": -6.8, "upper_mark_eV": -3.4}}, "shares_within_0.3_eV_of_the_valence_band_top_percent": {"Fe 3d": 91, "F 2p": 5, "Mn 3d": 2, "the rest": 1}, "shares_within_0.3_eV_of_the_conduction_band_bottom_percent": {"F 2p": 2, "Fe 3d": 2, "Mn 3d": 1, "the rest": 95}, "shares_of_the_highest_filled_state_percent": {"Fe 3d": 86, "F 2p": 8, "Mn 3d": 5, "the rest": 1}, "shares_of_the_lowest_empty_state_percent": {"Fe 3d": 1, "F 2p": 1, "the rest": 98}}, "structure": {"cell": {"a": 5.828, "b": 4.805, "c": 5.832, "beta": 110.69}, "sites": [["Mn", "2a", 0, 0, 0], ["Fe", "2d", 0.5, 0, 0.5], ["F", "4e", 0.1529, 0.1883, 0.3489], ["F", "4e", 0.3533, 0.7039, 0.6501]], "relaxed_in": "r²SCAN+U (U = 1.7 eV on Mn and 2.5 eV on Fe)", "starting_structure": "a guess, made by putting other elements into another crystal's structure, and relaxing or resizing it with learned potentials"}, "ground_state": {"method": "r²SCAN+U", "program": "our DFT code", "energy_above_hull_meV_per_atom": 2, "magnetic_order": "antiferromagnetic"}, "notes_on_the_results": {"notes": ["The rest of the states lies in shells that aren't named, such as most elements' outer s, or in no orbital, as between the atoms. At the conduction-band bottom it is so large that the named shells are a poor description. Most metals' empty p shells aren't projected on, so their neighbours' counts and shares take in part of that weight.", "The remaining notes are on the crystal's structure and ground state.", "The electrons with a U may settle in several states, and this is the lowest that a search found in this cell."]}, "run_times": {"this_property": ["Our DFT code, r²SCAN+U single point with density of states (12 atoms, 5×5×5 k-mesh, 1,200-point k-mesh for the density of states, spin-polarised): 74 s on 16 vCPUs (AMD EPYC)."]}}